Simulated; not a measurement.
{"material": "amorphous Hf₀.₆La₀.₄O₁.₈ on monolayer WSe₂", "family": "amorphous insulators on monolayer channels", "design": {"channel": "WSe2", "host": "Hf", "guest": "La", "share": 0.4, "nitrogen": 0}, "what": "one periodic stack of amorphous Hf₀.₆La₀.₄O₁.₈ and monolayer WSe₂, with two interfaces", "formula": "Hf24La16W12H8O76Se24", "method": "A stack is periodic, with one perfect trigonal prismatic sheet of 12 formula units between the two faces of a film of the insulator. The film was melted and quenched alone by the learned potential PET-MAD, with every mass set to 25 u, and four hydrogens on each face, which extra anions balance (two H₂O in an oxide). Restraints kept it within 21 Å, the anions apart, and each hydrogen on an anion near its face. That potential, with D3's dispersion, laid the sheet on the film and set the stack's height. Then r²SCAN+rVV10 relaxed its atoms for up to about eight steps at Γ, and r²SCAN at one other k-point lined up the sheet and the film's middle by the potentials at their atoms. The insulator's edges are medians over 6 cells of the glass alone, which PET-MAD quenched and r²SCAN relaxed. They are from PBE0 with 1/ε∞ of exact exchange, in one snapshot of PET-MAD's zero-point and 300 K vibrations. The sheet is cut from the 2H crystal, as r²SCAN+rVV10 relaxes that. Its edges are the free sheet's in HSE06, each moved as spin–orbit coupling moves r²SCAN's. The code is our DFT code, but for the crystal, the spin–orbit shifts and the glass's ε∞, which are VASP's.", "check_against_measurements": {"summary": "This method failed its check, against 20 barriers for holes by photoemission on MoS₂ and WS₂ of one or more layers. A change of insulator was 1.31 eV off (root mean square), where 0.5 was allowed and predicting no change gives 1.28. The values were 1.0 eV off, and the worst, one each of TiO₂ and ZnO, 2.5 eV. Three changes of channel on silica were 0.95 eV off, against 0.57. Six conduction edges by internal photoemission were from 0.4 eV too low to 1.4 eV too high. These figures are from before hydrogen was tethered to the anions in the melt. The channel's gap, which the barrier for electrons subtracts, is unchecked, as are the density, the permittivity and the bonds.", "properties": {}}, "caveats": ["The barriers rest on the dipoles of the film's faces, which the potential and the assumed amount of hydrogen set, and the standard errors leave that out. The potential feels no long-range field, and nothing keeps a film unpolarised. So a stack's barriers are for the film's middle, between faces whose own can differ by 2 eV. An insulator that is grown on a sheet may meet it quite differently, and its screening of the sheet's gap isn't included.", "A stack has a gap if r²SCAN gives it over 0.3 eV at its one k-point. The others are averaged in, and the mean is unsound if they are the majority.", "By our own rule, a cell is partly crystallised if its cations' strongest Bragg peak is over half a perfect crystal's. Glassy ones have 0.15 to 0.4 of it, and some lie between.", "The hybrid's gaps of these glasses can miss those of real films by about 2 eV either way. Silica's is 9.9 eV against a measured 8.9 (Afanas'ev and Stesmans, 2000).", "The quick quench leaves defects in some films, such as molecules of water, or silicon with under four anions."], "this_stack": {"electron_barrier_ev": 1.992, "hole_barrier_ev": 2.08, "r2scan_gap_at_one_k_point_ev": 2.27}, "mean_of_all_stacks": {"electron_barrier_ev": 2.407, "hole_barrier_ev": 1.665, "percent_with_a_gap": 100.0}, "partly_crystallised": false, "strongest_bragg_peak_of_the_cations": 0.329, "closest_pair_across_without_hydrogen": {"atoms": "Se–O", "angstrom": 2.99}, "hydrogens_on_no_anion": 0, "quench_ps": 14.1, "structure_from_learned_potential": {"lattice_angstrom": [[11.424, 0.0, 0.0], [-5.712, 9.894, 0.0], [0.0, 0.0, 24.555]], "sites_fractional": [["W", 0.1711, 0.6634, 0.0659], ["Se", 0.8372, 0.3321, 0.9988], ["Se", 0.8372, 0.3291, 0.1319], ["W", 0.3388, 0.9968, 0.0664], ["Se", 0.0045, 0.6631, 0.9979], ["Se", 0.0051, 0.664, 0.1335], ["W", 0.1726, 0.1642, 0.0665], ["Se", 0.8367, 0.828, 0.9982], ["Se", 0.8369, 0.8284, 0.1311], ["W", 0.3377, 0.4969, 0.0663], ["Se", 0.0062, 0.164, 0.9987], ["Se", 0.0038, 0.1633, 0.1332], ["W", 0.5052, 0.8296, 0.0659], ["Se", 0.1714, 0.4972, 0.998], ["Se", 0.1701, 0.4966, 0.1337], ["W", 0.504, 0.33, 0.0664], ["Se", 0.1729, 0.9979, 0.9991], ["Se", 0.1709, 0.9962, 0.1338], ["W", 0.6682, 0.6605, 0.0658], ["Se", 0.338, 0.3304, 0.9985], ["Se", 0.3377, 0.3307, 0.1344], ["W", 0.8368, 0.9967, 0.0653], ["Se", 0.5035, 0.6625, 0.9979], ["Se", 0.5037, 0.6632, 0.134], ["W", 0.6696, 0.1621, 0.0654], ["Se", 0.3389, 0.8302, 0.9986], ["Se", 0.3384, 0.8295, 0.1337], ["W", 0.8371, 0.4983, 0.0661], ["Se", 0.5037, 0.1633, 0.9982], ["Se", 0.5048, 0.1633, 0.1338], ["W", 0.0055, 0.8295, 0.0654], ["Se", 0.67, 0.4956, 0.9981], ["Se", 0.6702, 0.4958, 0.1346], ["W", 0.0053, 0.3311, 0.0654], ["Se", 0.6709, 0.9964, 0.9973], ["Se", 0.6713, 0.9967, 0.1334], ["O", 0.0038, 0.5399, 0.8691], ["O", 0.7255, 0.9574, 0.6988], ["O", 0.7109, 0.1974, 0.4467], ["O", 0.9288, 0.7781, 0.4643], ["O", 0.7532, 0.9517, 0.3135], ["Hf", 0.4502, 0.4599, 0.5724], ["La", 0.5564, 0.4565, 0.43], ["O", 0.7836, 0.9995, 0.8124], ["O", 0.8818, 0.2241, 0.8976], ["O", 0.896, 0.9026, 0.2511], ["O", 0.1926, 0.3191, 0.3465], ["O", 0.083, 0.8356, 0.6828], ["O", 0.4324, 0.8943, 0.3898], ["Hf", 0.319, 0.6605, 0.6525], ["O", 0.3449, 0.0251, 0.5003], ["La", 0.7004, 0.4207, 0.313], ["O", 0.7553, 0.6669, 0.7267], ["Hf", 0.3976, 0.9284, 0.5631], ["La", 0.3671, 0.0575, 0.399], ["Hf", 0.116, 0.955, 0.8379], ["O", 0.7362, 0.9686, 0.4321], ["O", 0.5073, 0.3531, 0.5205], ["O", 0.034, 0.5872, 0.3817], ["O", 0.2837, 0.6203, 0.3406], ["O", 0.0588, 0.4568, 0.549], ["La", 0.0062, 0.2258, 0.5825], ["O", 0.2046, 0.8659, 0.8836], ["O", 0.706, 0.3138, 0.7027], ["La", 0.5326, 0.7654, 0.4499], ["O", 0.5556, 0.1117, 0.5784], ["O", 0.0473, 0.7694, 0.5659], ["Hf", 0.8486, 0.711, 0.541], ["O", 0.2874, 0.6911, 0.467], ["Hf", 0.9179, 0.0854, 0.8693], ["O", 0.9808, 0.5927, 0.7518], ["O", 0.9118, 0.8861, 0.3755], ["Hf", 0.2034, 0.319, 0.4289], ["O", 0.249, 0.4523, 0.2582], ["Hf", 0.2394, 0.7213, 0.3933], ["O", 0.3292, 0.2459, 0.5941], ["O", 0.6582, 0.5849, 0.5782], ["Hf", 0.9444, 0.7115, 0.3892], ["O", 0.54, 0.912, 0.5176], ["O", 0.1585, 0.8478, 0.3823], ["O", 0.8353, 0.668, 0.3174], ["O", 0.7576, 0.8217, 0.5146], ["O", 0.0707, 0.2057, 0.8223], ["O", 0.8073, 0.2766, 0.5482], ["O", 0.0064, 0.948, 0.7709], ["Hf", 0.2952, 0.9264, 0.708], ["O", 0.121, 0.4284, 0.4509], ["O", 0.0943, 0.1054, 0.6524], ["La", 0.9466, 0.1127, 0.7341], ["O", 0.5152, 0.442, 0.3281], ["La", 0.5427, 0.2365, 0.7756], ["O", 0.7804, 0.5074, 0.4051], ["La", 0.0708, 0.4477, 0.3009], ["O", 0.9546, 0.7475, 0.8316], ["Hf", 0.0858, 0.9372, 0.6118], ["O", 0.2019, 0.8834, 0.7792], ["O", 0.2944, 0.1695, 0.8382], ["O", 0.2566, 0.7001, 0.5757], ["La", 0.6699, 0.8222, 0.6082], ["Hf", 0.952, 0.752, 0.7456], ["La", 0.1893, 0.6702, 0.8163], ["O", 0.2751, 0.5135, 0.818], ["O", 0.5012, 0.0244, 0.7347], ["O", 0.5434, 0.6811, 0.2892], ["Hf", 0.2891, 0.2407, 0.6735], ["Hf", 0.7351, 0.7711, 0.3301], ["Hf", 0.0372, 0.5958, 0.5907], ["O", 0.5605, 0.2021, 0.3487], ["O", 0.1116, 0.5523, 0.6607], ["O", 0.4902, 0.4171, 0.6571], ["Hf", 0.2999, 0.1706, 0.5177], ["O", 0.8773, 0.4385, 0.2557], ["Hf", 0.8981, 0.9583, 0.4587], ["La", 0.6842, 0.0857, 0.3625], ["O", 0.4277, 0.8376, 0.8417], ["La", 0.6668, 0.1059, 0.6591], ["La", 0.0012, 0.1001, 0.3286], ["O", 0.333, 0.2313, 0.4374], ["O", 0.8736, 0.5121, 0.6378], ["O", 0.106, 0.0436, 0.5387], ["O", 0.4665, 0.4152, 0.7759], ["O", 0.311, 0.7565, 0.7222], ["O", 0.0594, 0.1205, 0.4194], ["O", 0.0125, 0.9891, 0.8941], ["O", 0.7712, 0.0416, 0.5895], ["Hf", 0.9188, 0.4249, 0.704], ["O", 0.6878, 0.3146, 0.8419], ["O", 0.6541, 0.6874, 0.3993], ["Hf", 0.7193, 0.0924, 0.5127], ["O", 0.3825, 0.4973, 0.41], ["Hf", 0.3707, 0.4975, 0.3209], ["O", 0.9162, 0.258, 0.6663], ["O", 0.9115, 0.1239, 0.5013], ["La", 0.5616, 0.8634, 0.7674], ["O", 0.2563, 0.3511, 0.5152], ["O", 0.3087, 0.4991, 0.6088], ["Hf", 0.562, 0.5481, 0.7171], ["Hf", 0.2636, 0.3473, 0.8018], ["Hf", 0.2484, 0.5387, 0.5195], ["O", 0.4592, 0.6084, 0.5226], ["O", 0.4891, 0.6643, 0.6967], ["O", 0.4695, 0.8553, 0.6291], ["O", 0.2856, 0.9639, 0.6217], ["O", 0.3379, 0.13, 0.7159], ["O", 0.8593, 0.5364, 0.5298], ["La", 0.9023, 0.4092, 0.4619], ["Hf", 0.8744, 0.3568, 0.8482], ["O", 0.9106, 0.2398, 0.3374], ["O", 0.8832, 0.8351, 0.6086], ["La", 0.6815, 0.3655, 0.5865], ["O", 0.9207, 0.324, 0.7738], ["O", 0.2084, 0.3164, 0.7252], ["H", 0.9113, 0.8609, 0.2192], ["H", 0.8702, 0.4294, 0.2164], ["H", 0.8319, 0.9297, 0.2392], ["H", 0.5213, 0.7441, 0.273], ["H", 0.9537, 0.6719, 0.8509], ["H", 0.1713, 0.8367, 0.9199], ["H", 0.3257, 0.1868, 0.8755], ["H", 0.4062, 0.8835, 0.8696]]}, "structure_after_r2scan": {"lattice_angstrom": [[11.424, 0.0, 0.0], [-5.712, 9.894, 0.0], [0.0, 0.0, 24.555]], "sites_fractional": [["W", 0.1375, 0.6373, 0.0689], ["Se", 0.8035, 0.3059, 0.001], ["Se", 0.8029, 0.3038, 0.137], ["W", 0.3049, 0.9706, 0.0693], ["Se", 0.9706, 0.6384, 0.0009], ["Se", 0.9715, 0.6392, 0.1364], ["W", 0.1383, 0.1385, 0.0695], ["Se", 0.8036, 0.8041, 0.0008], ["Se", 0.8017, 0.8032, 0.1362], ["W", 0.3032, 0.4715, 0.0694], ["Se", 0.9714, 0.1385, 0.0021], ["Se", 0.9706, 0.139, 0.137], ["W", 0.4715, 0.8039, 0.0691], ["Se", 0.1366, 0.4709, 0.0005], ["Se", 0.1366, 0.4713, 0.1374], ["W", 0.4704, 0.3043, 0.0693], ["Se", 0.1387, 0.9722, 0.0017], ["Se", 0.1395, 0.9721, 0.1369], ["W", 0.636, 0.6367, 0.0689], ["Se", 0.304, 0.305, 0.0012], ["Se", 0.3043, 0.3055, 0.1376], ["W", 0.8036, 0.9711, 0.069], ["Se", 0.4699, 0.637, 0.0008], ["Se", 0.4701, 0.6371, 0.1376], ["W", 0.6373, 0.1381, 0.0688], ["Se", 0.305, 0.8037, 0.0013], ["Se", 0.3046, 0.8034, 0.1372], ["W", 0.8034, 0.4713, 0.0692], ["Se", 0.4701, 0.1376, 0.0009], ["Se", 0.4712, 0.1379, 0.1372], ["W", 0.971, 0.8056, 0.0689], ["Se", 0.6369, 0.4705, 0.001], ["Se", 0.6369, 0.4709, 0.1375], ["W", 0.9701, 0.3057, 0.0689], ["Se", 0.6376, 0.9714, 0.0007], ["Se", 0.6374, 0.9714, 0.1371], ["O", 0.0082, 0.5474, 0.8686], ["O", 0.7307, 0.9659, 0.6988], ["O", 0.7083, 0.1847, 0.444], ["O", 0.9424, 0.7856, 0.4629], ["O", 0.7893, 0.9656, 0.3014], ["Hf", 0.4529, 0.463, 0.5708], ["La", 0.5695, 0.4531, 0.4288], ["O", 0.7875, 0.0094, 0.8124], ["O", 0.8955, 0.2368, 0.8979], ["O", 0.9683, 0.9428, 0.2454], ["O", 0.2065, 0.3341, 0.3449], ["O", 0.0864, 0.845, 0.6824], ["O", 0.4501, 0.8976, 0.3887], ["Hf", 0.3226, 0.6631, 0.6527], ["O", 0.3499, 0.0275, 0.5014], ["La", 0.712, 0.4302, 0.3105], ["O", 0.7609, 0.6715, 0.7257], ["Hf", 0.3977, 0.926, 0.5625], ["La", 0.3904, 0.0638, 0.3995], ["Hf", 0.1201, 0.9637, 0.8375], ["O", 0.7537, 0.9389, 0.4084], ["O", 0.5106, 0.3524, 0.5205], ["O", 0.0497, 0.5949, 0.3815], ["O", 0.2962, 0.627, 0.3404], ["O", 0.064, 0.4586, 0.5482], ["La", 0.0055, 0.2233, 0.5785], ["O", 0.2105, 0.8766, 0.8836], ["O", 0.7111, 0.3219, 0.7019], ["La", 0.5445, 0.7649, 0.4499], ["O", 0.5623, 0.1128, 0.5759], ["O", 0.0542, 0.7756, 0.5653], ["Hf", 0.856, 0.7175, 0.5382], ["O", 0.2992, 0.6977, 0.4674], ["Hf", 0.9252, 0.095, 0.8678], ["O", 0.9862, 0.5996, 0.7513], ["O", 0.9474, 0.9011, 0.3742], ["Hf", 0.2189, 0.3312, 0.4271], ["O", 0.2724, 0.4704, 0.2556], ["Hf", 0.2545, 0.7283, 0.3932], ["O", 0.3274, 0.2469, 0.5925], ["O", 0.6646, 0.5889, 0.5743], ["Hf", 0.9615, 0.7193, 0.3882], ["O", 0.5452, 0.9112, 0.5182], ["O", 0.1779, 0.8564, 0.382], ["O", 0.8395, 0.6802, 0.3203], ["O", 0.7652, 0.8298, 0.5114], ["O", 0.0777, 0.212, 0.8206], ["O", 0.8111, 0.2888, 0.5475], ["O", 0.0096, 0.955, 0.771], ["Hf", 0.2988, 0.9324, 0.7074], ["O", 0.1312, 0.435, 0.4502], ["O", 0.0969, 0.1109, 0.6512], ["La", 0.9538, 0.1217, 0.7322], ["O", 0.5225, 0.4421, 0.3258], ["La", 0.5486, 0.243, 0.7748], ["O", 0.7951, 0.5063, 0.4031], ["La", 0.0867, 0.458, 0.3003], ["O", 0.96, 0.7549, 0.8315], ["Hf", 0.0888, 0.9417, 0.6109], ["O", 0.204, 0.8895, 0.7782], ["O", 0.3001, 0.1781, 0.8373], ["O", 0.2596, 0.7036, 0.5753], ["La", 0.6706, 0.8258, 0.6025], ["Hf", 0.9569, 0.7584, 0.7455], ["La", 0.1954, 0.6796, 0.8161], ["O", 0.2803, 0.5203, 0.817], ["O", 0.5047, 0.0304, 0.7344], ["O", 0.5634, 0.7016, 0.3], ["Hf", 0.2921, 0.2473, 0.6718], ["Hf", 0.7543, 0.7948, 0.3421], ["Hf", 0.0402, 0.5989, 0.5886], ["O", 0.5763, 0.2051, 0.3451], ["O", 0.1152, 0.5571, 0.6597], ["O", 0.4972, 0.4221, 0.6541], ["Hf", 0.3036, 0.1728, 0.5161], ["O", 0.9012, 0.4648, 0.2543], ["Hf", 0.9122, 0.9657, 0.4558], ["La", 0.6994, 0.0871, 0.3554], ["O", 0.4341, 0.8417, 0.8422], ["La", 0.6705, 0.1113, 0.6592], ["La", 0.0215, 0.1128, 0.3262], ["O", 0.339, 0.2322, 0.4359], ["O", 0.8798, 0.5216, 0.6375], ["O", 0.1059, 0.0499, 0.5363], ["O", 0.4726, 0.4217, 0.7734], ["O", 0.3139, 0.7615, 0.7214], ["O", 0.0668, 0.1371, 0.4203], ["O", 0.0159, 0.9964, 0.8945], ["O", 0.7765, 0.0493, 0.5893], ["Hf", 0.9259, 0.4326, 0.7028], ["O", 0.6944, 0.319, 0.8419], ["O", 0.6719, 0.6785, 0.4068], ["Hf", 0.7095, 0.1031, 0.517], ["O", 0.4006, 0.5077, 0.4101], ["Hf", 0.3879, 0.5093, 0.3198], ["O", 0.921, 0.2655, 0.6642], ["O", 0.8923, 0.1169, 0.4961], ["La", 0.5686, 0.8682, 0.7665], ["O", 0.2683, 0.361, 0.5137], ["O", 0.3109, 0.4998, 0.6095], ["Hf", 0.5686, 0.5524, 0.7146], ["Hf", 0.2706, 0.3554, 0.8002], ["Hf", 0.2543, 0.5442, 0.5196], ["O", 0.4659, 0.6201, 0.5266], ["O", 0.4936, 0.6671, 0.6958], ["O", 0.473, 0.8581, 0.6288], ["O", 0.2907, 0.9666, 0.621], ["O", 0.3413, 0.1364, 0.7138], ["O", 0.8688, 0.5432, 0.5282], ["La", 0.9084, 0.4063, 0.4586], ["Hf", 0.8821, 0.3641, 0.8471], ["O", 0.9213, 0.2516, 0.3365], ["O", 0.8875, 0.8399, 0.606], ["La", 0.6873, 0.3775, 0.5876], ["O", 0.9282, 0.331, 0.7727], ["O", 0.2136, 0.3241, 0.7239], ["H", 0.9742, 0.8929, 0.215], ["H", 0.919, 0.5171, 0.2214], ["H", 0.8745, 0.924, 0.248], ["H", 0.5481, 0.7601, 0.2766], ["H", 0.96, 0.6794, 0.8506], ["H", 0.1733, 0.8448, 0.9193], ["H", 0.3365, 0.1976, 0.8739], ["H", 0.4188, 0.8932, 0.8695]]}, "definitions": "The barrier for holes is the channel's valence edge less the insulator's, and that for electrons is the insulator's conduction edge less the channel's. By our own rule, the glass's valence edge passes over one filled level for every 20 anions, which in oxides usually puts it 0.2 to 0.7 eV under the highest, and with nitrogen can put it further. Its conduction edge passes over up to as many empty levels that are spread over fewer than ten atoms.", "run_times": ["r²SCAN and HSE06 on the channel in our DFT code, 2 runs (3 to 12 atoms): 24 to 45 s each on 16 vCPUs (AMD EPYC, Intel Xeon).", "melt, quench and vibrations of the glass with PET-MAD, 6 runs (98 atoms): 1,473 to 1,861 s each on 4 vCPUs (AMD EPYC).", "r²SCAN relaxation of the glass in our DFT code, 6 runs (98 atoms): 194 to 507 s each on 16 vCPUs (AMD EPYC, Intel Xeon).", "levels of the glass in our DFT code, once with HSE06 and twice with dielectric-dependent PBE0, 6 runs (98 atoms): 481 to 1,260 s each on 16 vCPUs (AMD EPYC, Intel Xeon).", "melt and quench of the film with PET-MAD, 16 runs (124 atoms): 1,356 to 2,573 s each on 4 vCPUs (AMD EPYC).", "relaxation of the sheet on the film with PET-MAD and D3, 16 runs (160 atoms): 383 to 1,130 s each on 4 vCPUs (AMD EPYC).", "r²SCAN+rVV10 relaxation of the stack in our DFT code, 16 runs (160 atoms): 116 to 248 s each on 16 vCPUs (AMD EPYC, Intel Xeon)."]}